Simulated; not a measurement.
{"formula": "Y2NiPd3Ga4", "space_group": "P-4m2", "property": "Bader charges", "method": {"name": "r²SCAN, with Bader's analysis of the density", "program": "our DFT code", "known_error": "In our tests on over 100 crystals, our DFT code's and VASP's mean charges of an element differed by 0.01 e in the median, and by about 0.3 e at most, in perchlorates, where our DFT code's match a calculation with all the electrons."}, "notes": ["Sites are numbered by element in the order of the structure's list, and are given only where an element's atoms differ by 0.05 e or more.", "A Bader charge is not an oxidation state: in a salt it's usually smaller, and in an alloy it also counts how the atoms share the space.", "Our own script averages the atoms' charges, and gives any maximum of the density on a bond between two like atoms of a non-metal or metalloid to those atoms.", "Electrons between the atoms, as in an electride, count as an atom's unless the density has a maximum there."], "caution": "The crystal's structure or ground state is in some doubt; see the notes after the results.", "structure": {"cell": {"a": 4.089, "c": 10.65}, "sites": [["Y", "2g", 0, 0.5, 0.2456], ["Ni", "1a", 0, 0, 0], ["Pd", "1b", 0.5, 0.5, 0], ["Pd", "2g", 0, 0.5, 0.642], ["Ga", "1c", 0.5, 0.5, 0.5], ["Ga", "1d", 0, 0, 0.5], ["Ga", "2g", 0, 0.5, 0.8741]], "relaxed_in": "r²SCAN", "starting_structure": "a calculated one from the Alexandria database"}, "values": {"mean_charges_e": {"Y": 1.8, "Ni": -0.4, "Pd": -1.16, "Ga": 0.07}, "charges_of_unlike_sites_e": {"Pd1": -0.9, "Pd2": -1.29, "Ga1": 0.19, "Ga2": 0.2, "Ga3": -0.05}, "mean_basin_volumes_Å3": {"Y": 15.9, "Ni": 15.8, "Pd": 22.1, "Ga": 16.1}}, "ground_state": {"method": "r²SCAN", "program": "our DFT code", "energy_above_hull_meV_per_atom": 39, "magnetic_order": "antiferromagnetic", "kind_of_order_is_decided_in_this_method": false}, "notes_on_the_results": {"notes": ["The remaining notes are on the crystal's structure and ground state.", "The magnetic order is undecided, since the lowest states are too close to rank with confidence. DFT often gives a metal weak moments that the real one lacks, so this one's may not be real."]}, "run_times": {"this_property": ["Our DFT code, r²SCAN single point with Bader charges (40 atoms, 144 k-points, spin-polarised): 5.1 min on 16 vCPUs (AMD EPYC)."]}}